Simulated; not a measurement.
{"formula": "C12H11Cl2N3Zn", "space_group": "P-1", "property": "Bader charges", "method": {"name": "r²SCAN+rVV10, with Bader's analysis of the density", "program": "our DFT code", "known_error": "In our tests on over 100 crystals, our DFT code's and VASP's mean charges of an element differed by 0.01 e in the median, and by about 0.3 e at most, in perchlorates, where our DFT code's match a calculation with all the electrons."}, "notes": ["Sites are numbered by element in the order of the structure's list, and are given only where an element's atoms differ by 0.05 e or more.", "A Bader charge is not an oxidation state: in a salt it's usually smaller, and in an alloy it also counts how the atoms share the space.", "Our own script averages the atoms' charges, and gives any maximum of the density on a bond between two like atoms of a non-metal or metalloid to those atoms."], "caution": "The crystal's structure or ground state is in some doubt; see the notes after the results.", "structure": {"cell": {"a": 7.183, "b": 8.918, "c": 10.09, "alpha": 85.18, "beta": 83.15, "gamma": 75.79}, "sites": [["Zn", "2i", 0.2231, 0.1121, 0.257], ["C", "2i", 0.0157, 0.6873, 0.2485], ["C", "2i", 0.0328, 0.2676, 0.986], ["C", "2i", 0.0481, 0.6367, 0.1171], ["C", "2i", 0.0937, 0.16, 0.7303], ["C", "2i", 0.1488, 0.1188, 0.9636], ["C", "2i", 0.1743, 0.0658, 0.8334], ["C", "2i", 0.3362, 0.8918, 0.066], ["C", "2i", 0.4031, 0.4099, 0.6981], ["C", "2i", 0.415, 0.8127, 0.1853], ["C", "2i", 0.4395, 0.8227, 0.4112], ["C", "2i", 0.4485, 0.3281, 0.5826], ["C", "2i", 0.4728, 0.3388, 0.8156], ["N", "2i", 0.0858, 0.593, 0.3519], ["N", "2i", 0.2304, 0.0321, 0.0718], ["N", "2i", 0.3732, 0.8919, 0.2982], ["H", "2i", 0.0056, 0.307, 0.087], ["H", "2i", 0.0739, 0.6352, 0.4434], ["H", "2i", 0.1382, 0.5221, 0.0986], ["H", "2i", 0.1122, 0.1177, 0.6307], ["H", "2i", 0.1735, 0.4877, 0.3339], ["H", "2i", 0.2578, 0.95, 0.812], ["H", "2i", 0.3147, 0.5275, 0.6961], ["H", "2i", 0.3705, 0.8297, 0.9747], ["H", "2i", 0.3993, 0.3781, 0.4878], ["H", "2i", 0.4008, 0.8892, 0.4997], ["H", "2i", 0.4422, 0.3979, 0.9082], ["Cl", "2i", 0.0543, 0.793, 0.6262], ["Cl", "2i", 0.4152, 0.279, 0.2375]], "relaxed_in": "r²SCAN+rVV10", "starting_structure": "a measured one from the Crystallography Open Database"}, "values": {"mean_charges_e": {"Zn": 1.19, "C": 0.21, "N": -1.34, "H": 0.15, "Cl": -0.68}, "charges_of_unlike_sites_e": {"C1": 0.52, "C2": -0.04, "C3": -0.03, "C4": -0.02, "C5": 0.43, "C6": -0.04, "C7": 0.64, "C8": -0.01, "C9": 0.51, "C10": 0.55, "C11": -0.01, "C12": 0.0, "N1": -1.3, "N2": -1.37, "N3": -1.35, "H1": 0.06, "H2": 0.46, "H3": 0.06, "H4": 0.08, "H5": 0.46, "H6": 0.09, "H7": 0.11, "H8": 0.12, "H9": 0.09, "H10": 0.09, "H11": 0.08}, "mean_basin_volumes_Å3": {"Zn": 12.2, "C": 10.0, "N": 14.4, "H": 5.9, "Cl": 33.6}}, "ground_state": {"method": "r²SCAN+rVV10", "program": "our DFT code", "energy_above_hull_meV_per_atom": 186, "magnetic_order": "none"}, "notes_on_the_results": {"notes": ["The remaining notes are on the crystal's structure and ground state.", "Its volume ends 6% smaller than in the measured structure from which it began. The calculation leaves out thermal and zero-point expansion.", "In our tests on crystals of molecules, so narrow a gap in r²SCAN+rVV10 was typically 25 to 40% narrower than HSE06's, which may itself be too narrow."]}, "run_times": {"this_property": ["Our DFT code, r²SCAN+rVV10 single point with Bader charges (58 atoms, 72 k-points): 56 s on 16 vCPUs (Intel Xeon)."]}}